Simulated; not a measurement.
{"formula": "C16H32Co3N6O16S2", "space_group": "P-1", "property": "Bader charges", "method": {"name": "r²SCAN+rVV10, with Bader's analysis of the density", "program": "our DFT code", "known_error": "In our tests on over 100 crystals, our DFT code's and VASP's mean charges of an element differed by 0.01 e in the median, and by about 0.3 e at most, in perchlorates, where our DFT code's match a calculation with all the electrons."}, "notes": ["Sites are numbered by element in the order of the structure's list, and are given only where an element's atoms differ by 0.05 e or more.", "A Bader charge is not an oxidation state: in a salt it's usually smaller, and in an alloy it also counts how the atoms share the space.", "Our own script averages the atoms' charges, and gives any maximum of the density on a bond between two like atoms of a non-metal or metalloid to those atoms.", "The remaining notes are on the crystal's structure and ground state.", "Without a U, the gap in r²SCAN+rVV10 of a compound with moments on an open d shell can be several times too narrow.", "r²SCAN+rVV10 can choose the wrong magnetic order, or give one to a crystal that really has none."], "structure": {"cell": {"a": 8.357, "b": 9.281, "c": 9.411, "alpha": 71.82, "beta": 64.48, "gamma": 89.43}, "sites": [["N", "2i", 0.0834, 0.7428, 0.6596], ["N", "2i", 0.2187, 0.883, 0.8303], ["N", "2i", 0.2313, 0.0929, 0.9948], ["H", "2i", -0.0127, 0.9462, 0.691], ["H", "2i", 0.0213, 0.2878, 0.3609], ["H", "2i", 0.0556, 0.5379, 0.845], ["H", "2i", 0.0846, 0.3312, 0.0836], ["H", "2i", 0.1487, 0.6624, 1.0082], ["H", "2i", 0.1475, 0.9631, 0.4852], ["H", "2i", 0.194, 0.7088, 0.5761], ["H", "2i", 0.2423, 0.2039, 0.9884], ["H", "2i", 0.2346, 0.0272, 0.1031], ["H", "2i", 0.2865, 0.0784, 0.6145], ["H", "2i", 0.318, 0.6786, 0.8059], ["H", "2i", 0.3583, 0.8377, 0.974], ["H", "2i", 0.3837, 0.9141, 0.5764], ["H", "2i", 0.3997, 0.1623, 0.7379], ["H", "2i", 0.4989, 0.8981, 0.7559], ["H", "2i", 0.5158, 0.1081, 0.8583], ["Co", "1a", 0, 0, 0], ["Co", "2i", 0.3085, 0.4828, 0.3298], ["C", "2i", 0.0509, 0.6581, 0.8341], ["C", "2i", 0.1124, 0.9115, 0.6175], ["C", "2i", 0.1902, 0.7145, 0.8743], ["C", "2i", 0.2621, 0.954, 0.6518], ["C", "2i", 0.3768, 0.9182, 0.853], ["C", "2i", 0.3928, 0.0796, 0.8526], ["C", "2i", 0.4356, 0.4319, 0.0152], ["C", "2i", 0.4586, 0.5705, 0.5158], ["O", "2i", 0.0487, 0.2003, 0.7972], ["O", "2i", 0.1059, 0.3095, 0.5084], ["O", "2i", 0.1093, 0.5944, 0.2797], ["O", "2i", 0.1769, 0.8439, 0.2903], ["O", "2i", 0.3155, 0.369, 0.1622], ["O", "2i", 0.3378, 0.6063, 0.4694], ["O", "2i", 0.461, 0.3958, 0.8895], ["O", "2i", 0.4848, 0.3611, 0.4163], ["S", "2i", 0.0358, 0.7332, 0.3145]], "relaxed_in": "r²SCAN+rVV10", "starting_structure": "a measured one from the Crystallography Open Database"}, "values": {"mean_charges_e": {"N": -1.12, "H": 0.16, "Co": 1.41, "C": 0.66, "O": -1.33, "S": 4.06}, "charges_of_unlike_sites_e": {"N1": -1.13, "N2": -1.07, "N3": -1.16, "H1": 0.07, "H2": 0.51, "H3": 0.07, "H4": 0.06, "H5": 0.08, "H6": 0.09, "H7": 0.52, "H8": 0.41, "H9": 0.44, "H10": 0.08, "H11": 0.06, "H12": 0.04, "H13": 0.02, "H14": 0.04, "H15": 0.02, "H16": 0.06, "Co1": 1.33, "Co2": 1.45, "C1": 0.29, "C2": 0.29, "C3": 0.29, "C4": 0.31, "C5": 0.31, "C6": 0.34, "C7": 1.72, "C8": 1.72, "O1": -1.42, "O2": -1.41, "O3": -1.41, "O4": -1.43, "O5": -1.25, "O6": -1.25, "O7": -1.25, "O8": -1.24}, "mean_basin_volumes_Å3": {"N": 10.5, "H": 4.9, "Co": 9.8, "C": 6.9, "O": 15.4, "S": 3.5}}, "ground_state": {"method": "r²SCAN+rVV10", "program": "our DFT code", "energy_above_hull_meV_per_atom": 156, "magnetic_order": "antiferromagnetic"}, "run_times": {"this_property": ["Our DFT code, r²SCAN+rVV10 single point with Bader charges (150 atoms, 32 k-points, spin-polarised): 18 min on 16 vCPUs (AMD EPYC)."]}}